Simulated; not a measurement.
{"title": "Diffusion of In through NiAl, by Ni vacancies", "series": ["Guests in NiAl, on the Ni site", "In in intermetallic compounds, on a host atom's site"], "method": "Plane-wave PAW DFT in our DFT code, in a neutral periodic cell of the ideal crystal, of fixed size, at 0 K, with no zero-point energy or spin–orbit coupling. The learned potential PET-OMat-S 1.0 proposed starting structures, and gives none of the values. r²SCAN relaxed them with quicker settings: a 2×2×2 k-mesh, a smearing of 0.2 eV, coarser grids, larger cores for a host's late metals, and plane waves that fade out around 390 eV. r²SCAN's energies are single points at those structures, on a 6×6×6 mesh (interpolated from a coarser one) with that cutoff at 510 eV and a search for lower electronic and magnetic states, and are extrapolated from a smearing of 0.1 eV to none. PBEsol, RPBE and optB86b-vdW gave single points on the coarse mesh, with spin only where r²SCAN has moments and with those structures stretched to each one's own lattice, and take r²SCAN's correction for the mesh.", "search": "The potential found 8 forms and tried 47 paths between them. r²SCAN then made 7 relaxations, screened the saddles that could matter by single points, and made 4 climbing-image elastic bands, from bent starts. No saddle's vibrations were calculated. The search allows one vacancy, within 5.2 Å of the guest, and at most one host atom on a wrong site, so it leaves out clusters of vacancies. This is diffusion through the perfect lattice, while in a real film grain boundaries are often much faster.", "definitions": "The migration barrier is the highest saddle of the lowest path found on which the guest can travel without end, over the defect's lowest form. The pair has to travel as a whole, so the vacancy must also get round the guest, or leave it and come back. A binding energy is positive where the two attract. The activation energies are the highest saddle over the lone guest on its site, with and without the cost of making the vacancy, and hold at low temperature while few guests are paired. But where a vacancy costs less than the binding energy, most guests on these sites are paired in equilibrium, so the one with equilibrium vacancies counts from the pair, and equals the migration barrier. Clusters aren't allowed for. A guest that prefers another sort of site has to pay that difference too. A removed host atom goes to a reservoir at either of two limits. Each is where the host meets that pure element (face-centred cubic Ni; face-centred cubic Al) or, if that comes first, where the other element's vacancies cost nothing. Each method has its own limits, which are named as in r²SCAN. These are outer bounds, which ignore antisites, the host's other compounds and any that the guest would form. A relaxation volume is by how much the defect would swell a free crystal, and directions are on the conventional cell's three axes.", "known_errors": "Against measurements, the main method's activation energies with equilibrium vacancies, taken at a pure element's chemical potential or midway between the two and not at these records' narrower limits, were 51% off on average (2.25 eV, and at worst 101% too high, for Mo in MoSi₂) for 10 cases in TiC, ZrC, NbC, NiAl, MoSi₂, TiSi₂, CoSi₂ and TiN, and 9 were too high. That misses our mark for the values. The other functionals erred alike. The cell's size and the search's limits explain a part. The rest, which wasn't tested, is probably that real samples are off stoichiometry, and diffuse by clusters of defects or along boundaries. So diffusion in a real film may be many decades faster. The barrier wasn't checked apart from the other terms. In tests, a final mesh 1.6 times as dense moved 9 barriers by 0.01 eV on average (0.4% of their size, and 0.03 eV at most), and 21 vacancies' formation energies by 0.03 eV on average (1.4% of their size, and 0.13 eV at most). Cells of twice the size moved 14 barriers by 0.09 eV on average (3.0% of their size, and 0.39 eV at most), and 12 vacancies' formation energies by 0.07 eV on average (2.3% of their size, and 0.29 eV at most). VASP in our DFT code's place moved 7 barriers by 0.01 eV on average (0.3% of their size, and 0.02 eV at most), and 4 vacancies' formation energies by 0.01 eV on average (0.3% of their size, and 0.02 eV at most). The search can miss a lower path or form. Of 53 routes that a test searched again, twice as hard and with other potentials, 4 ended with a saddle or a resting form over 0.1 eV lower, and 2 with one that much higher, by up to 23% of the barrier. Binding energies are less sure in proportion. The denser mesh moved 7 of them by 0.03 eV on average (9% of their size, and 0.06 eV at most), and the larger cells moved 10 by 0.04 eV (10%, and 0.14 eV at most).", "doubts": ["Some of these results are doubtful; see the notes after them."], "host": {"name": "NiAl", "structure": "CsCl type", "space_group": "Pm-3m (221)", "r²SCAN lattice constants, Å": [2.864, 2.864, 2.864], "r²SCAN bulk modulus, GPa": 176, "supercell": "108 sites, at least 12.15 Å from their images", "formation energy, eV per atom": {"r²SCAN": -0.67, "PBEsol": -0.67, "RPBE": -0.64, "optB86b-vdW": -0.66}, "r²SCAN mean Bader charges, e": {"Ni": -1.94, "Al": 1.94}, "r²SCAN chemical potentials, in eV from the pure elements'": {"Ni-rich": {"Ni": 0.0, "Al": -1.35}, "Al-rich (where Ni vacancies cost nothing)": {"Ni": -1.06, "Al": -0.29}}}, "values": {"migration barrier, eV": {"r²SCAN": 2.76, "PBEsol": 2.63, "RPBE": 2.41, "optB86b-vdW": 2.48}, "vacancy's formation energy, eV": {"against pure Ni": {"r²SCAN": 1.06, "PBEsol": 1.12, "RPBE": 1.04, "optB86b-vdW": 1.06}, "Ni-rich": {"r²SCAN": 1.06, "PBEsol": 1.12, "RPBE": 1.04, "optB86b-vdW": 1.06}, "Al-rich (where Ni vacancies cost nothing)": {"r²SCAN": 0.0, "PBEsol": 0.0, "RPBE": 0.0, "optB86b-vdW": 0.0}}, "activation energy with equilibrium vacancies, eV": {"Ni-rich": {"r²SCAN": 3.39, "PBEsol": 3.39, "RPBE": 3.08, "optB86b-vdW": 3.19}, "Al-rich (where Ni vacancies cost nothing)": {"r²SCAN": 2.76, "PBEsol": 2.63, "RPBE": 2.41, "optB86b-vdW": 2.48}}, "binding energy of the lowest pair, eV": {"r²SCAN": 0.43, "PBEsol": 0.36, "RPBE": 0.37, "optB86b-vdW": 0.35}, "activation energy at a fixed concentration of vacancies, eV": {"r²SCAN": 2.33, "PBEsol": 2.27, "RPBE": 2.04, "optB86b-vdW": 2.13}, "r²SCAN binding energy of a pair 4.96 Å apart, partly with the quicker settings, eV": 0.16, "the path's highest hop that moves the guest": {"in which": "an atom of Al moves 2.38 Å and the guest moves 2.27 Å", "its top over the lowest pair, eV": {"r²SCAN": 1.33, "PBEsol": 1.2, "RPBE": 1.09, "optB86b-vdW": 1.15}}, "directions": "That barrier is for travel in all three dimensions.", "agreement": "r²SCAN, PBEsol, RPBE and optB86b-vdW put the migration barrier from 2.41 to 2.76 eV, a spread of 13% of r²SCAN's value."}, "rates": {"about": "Each is log₁₀ of a rate in s⁻¹, as ν exp(−E/kT) with that functional's energy. ν is 4.9 THz, the frequency in a sine-shaped well of the limiting hop's r²SCAN height, length and mass. That leaves out the entropy and the number of equivalent hops, which can add two or more decades, and an error of 0.1 eV is 0.75 decades at 400 °C.", "one pair's passages over the highest saddle": {"100 °C": {"r²SCAN": -24.6, "PBEsol": -22.8, "RPBE": -19.8, "optB86b-vdW": -20.8}, "400 °C": {"r²SCAN": -8.0, "PBEsol": -7.0, "RPBE": -5.3, "optB86b-vdW": -5.9}, "800 °C": {"r²SCAN": -0.3, "PBEsol": 0.4, "RPBE": 1.4, "optB86b-vdW": 1.0}}}, "the lowest form, in r²SCAN": {"form": "The guest is on a site of Al, 0.3 Å from its centre. Empty or shared site: Ni (2.2 Å from the guest). An atom of Al (2.8 Å from the guest) stands on a site of Ni.", "guest's nearest atoms' distances, Å": {"Ni": [2.54, 2.54, 2.54, 2.63, 2.63, 2.63], "Al": [2.76, 2.76, 2.76, 2.77, 3.12, 3.12, 3.12]}, "guest's Bader charge, e": -0.05, "guest's Bader volume, Å³": 17.7, "guest's moment, μB": 0.0, "relaxation volume, Å³": 10.1, "atoms around the guest (x y z from it, Å)": "Ni 1.33 -1.33 1.71; Ni 1.33 1.71 -1.33; Ni -1.71 -1.33 -1.33; Ni -1.64 1.64 -1.23; Ni -1.64 -1.23 1.64; Ni 1.23 1.65 1.64; Al 2.75 0.18 0.18; Al -0.18 -2.75 0.18; Al -0.18 0.18 -2.75; Al -1.60 1.60 1.60; Al -0.10 0.10 3.12; Al -3.12 0.10 0.10; Al -0.10 3.12 0.11"}, "the highest saddle, in r²SCAN": {"on a hop in which": "an atom of Ni moves 3.07 Å", "that atom's nearest atoms' distances, Å": {"Al": [2.09, 2.28, 2.3], "In": [2.43]}, "guest's nearest atoms' distances, Å": {"Ni": [2.43, 2.59, 2.59, 2.61, 2.62, 2.62], "Al": [2.68, 2.83, 2.86, 2.87, 2.97, 3.06, 3.06]}, "guest's moment, μB": 0.0, "relaxation volume, Å³": 16.6, "atoms around the guest (x y z from it, Å)": "Ni 1.73 0.06 -1.71; Ni 1.37 -1.44 1.67; Ni -1.67 -1.44 -1.37; Ni -1.57 -1.38 1.56; Ni -1.66 1.57 -1.29; Ni 1.29 1.56 1.66; Al -1.55 1.54 1.55; Al -0.11 -2.83 0.11; Al -0.26 0.07 -2.84; Al 2.86 0.07 0.28; Al -0.02 2.97 0.02; Al -0.05 -0.01 3.06; Al -3.06 -0.01 0.05"}, "path": {"about": "Energies here are r²SCAN's with the quicker settings, over form A, which is the lowest with the final ones. These hops can be repeated without end, and each round advances the guest by 2.03 Å along [1 1 0] on average.", "forms": {"A": {"energy, eV": 0.0, "form": "The guest is on a site of Al, 0.3 Å from its centre. Empty or shared site: Ni (2.2 Å from the guest). An atom of Al (2.8 Å from the guest) stands on a site of Ni."}, "B": {"energy, eV": 0.09, "form": "The guest is on a site of Al, 0.21 Å from its centre. Empty or shared site: Ni (2.3 Å from the guest). An atom of Al (2.7 Å from the guest) stands on a site of Ni."}, "C": {"energy, eV": 0.37, "form": "The guest is on a site of Ni, 0.02 Å from its centre. Empty site: Ni (4.0 Å from the guest)."}}, "hops": [{"from": "A", "to": "B", "in which": "an atom of Ni moves 3.07 Å", "top, eV": 2.79}, {"from": "B", "to": "C", "in which": "an atom of Al moves 2.38 Å and the guest moves 2.27 Å", "top, eV": 1.33}, {"from": "C", "to": "B", "in which": "an atom of Al moves 2.38 Å and the guest moves 2.27 Å", "top, eV": 1.33}, {"from": "B", "to": "B", "in which": "an atom of Al moves 2.45 Å and an atom of Al moves 2.45 Å", "top, eV": 1.73}, {"from": "B", "to": "A", "in which": "an atom of Ni moves 3.07 Å", "top, eV": 2.79}]}, "notes_on_the_results": {"doubts": ["A host atom's hop limits the path, and atoms can take wrong sites well under its top. Cycles with two host atoms on wrong sites weren't tried, so the barrier is an upper bound.", "The host's atoms are arranged otherwise in the lowest pair than round the lone vacancy. The other methods take r²SCAN's choice for each, which may itself make their binding energies differ."]}, "run_times": ["r²SCAN relaxation of the perfect supercell, in our DFT code (108 atoms): 32 s on 16 vCPUs (AMD EPYC).", "r²SCAN single points at the full cutoff, on the fine mesh with a search for lower electronic states, and on the coarse mesh, in our DFT code, 7 runs (107 to 108 atoms): 1,017 to 2,501 s each on 16 vCPUs (AMD EPYC, Intel Xeon).", "single points in PBEsol, RPBE, optB86b-vdW, in our DFT code, 4 runs (107 to 108 atoms): 82 to 1,269 s each on 8 vCPUs (AMD EPYC, Intel Xeon).", "relaxations of a reference crystal or molecule in each functional, in our DFT code, 8 runs (1 to 2 atoms): 6 to 23 s each on 8 vCPUs (AMD EPYC, Intel Xeon).", "a search for forms and paths with the learned potential PET-OMat-S 1.0, which only proposes structures (107 atoms): 337 s on 8 vCPUs (Intel Xeon).", "a stretch of the search for the lowest path, which is many r²SCAN relaxations and elastic bands, in our DFT code (107 atoms): 2,156 s on 16 vCPUs (Intel Xeon).", "a search for single sites' forms with the learned potential PET-OMat-S 1.0, which only proposes structures, 2 runs (107 to 108 atoms): 32 to 409 s each on 4 vCPUs (AMD EPYC).", "r²SCAN relaxations of one site, in our DFT code, 2 runs (107 to 108 atoms): 25 to 31 s each on 8 vCPUs (AMD EPYC)."]}